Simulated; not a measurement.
{"formula": "V3B4", "space_group": "Immm", "property": "Bader charges", "method": {"name": "r²SCAN, with Bader's analysis of the density", "program": "our DFT code", "known_error": "In our tests on over 100 crystals, our DFT code's and VASP's mean charges of an element differed by 0.01 e in the median, and by about 0.3 e at most, in perchlorates, where our DFT code's match a calculation with all the electrons."}, "notes": ["Sites are numbered by element in the order of the structure's list, and are given only where an element's atoms differ by 0.05 e or more.", "A Bader charge is not an oxidation state: in a salt it's usually smaller, and in an alloy it also counts how the atoms share the space.", "Our own script averages the atoms' charges, and gives any maximum of the density on a bond between two like atoms of a non-metal or metalloid to those atoms.", "Electrons between the atoms, as in an electride, count as an atom's unless the density has a maximum there.", "The remaining notes are on the crystal's structure and ground state.", "A real form can lie above another if it is made at high pressure or temperature. DFT can also misrank two forms, as r²SCAN puts rutile above anatase, and hcp Co above bcc."], "values": {"mean_charges_e": {"V": 1.16, "B": -0.87}, "charges_of_unlike_sites_e": {"V1": 1.32, "V2": 1.08, "B1": -0.77, "B2": -0.97}, "mean_basin_volumes_Å3": {"V": 8.6, "B": 8.3}}, "structure": {"cell": {"a": 2.967, "b": 3.025, "c": 13.155}, "sites": [["V", "2a", 0, 0, 0], ["V", "4j", 0.5, 0, 0.1875], ["B", "4i", 0, 0, 0.4344], ["B", "4j", 0.5, 0, 0.3633]], "relaxed_in": "r²SCAN", "starting_structure": "a calculated one from the Materials Project"}, "ground_state": {"method": "r²SCAN", "program": "our DFT code", "energy_above_hull_meV_per_atom": 6, "magnetic_order": "none"}, "notes_on_the_results": {"notes": ["The remaining notes are on the crystal's structure and ground state.", "The crystal lies 6 meV per atom above another structure of this formula, one from our own calculations in space group P-4m2."]}, "run_times": {"this_property": ["Our DFT code, r²SCAN single point with Bader charges (7 atoms, 1,600 k-points): 12 s on 4 vCPUs (AMD EPYC)."]}}